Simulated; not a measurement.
{"series": "abstraction by a radical, as the reaction changes (crystal: GaN; face: (000-1); cover of the other sites: H; at a surface N atom, with one top atom in four uncovered)", "what_changes": "the reaction", "about": "These values are gathered from the members' own records, and the series may have further members that aren't given here. A pair of members is compared in the methods that have both. The methods disagree on it if two put it in opposite orders, each by more than any stated margin, and it's otherwise too close to tell if one is within that margin. Signs are counted likewise. A percentage is null where the mean size is within the margin. Agreement between methods doesn't show that they're right.", "quantities": [{"quantity": "the barrier from the lowest earlier minimum on the surface to the saddle, in eV", "methods_and_checks": ["Plane-wave PAW DFT on slabs in the DFT code, with no zero-point terms. A learned potential proposed the structures, r²SCAN+rVV10 converged them, and any other method is a single point on those. This sort of step missed our check against measurements. Against 3 measured activation energies for an H atom to take hydrogen from silicon or diamond, with zero-point terms added and the lowest of our mechanisms for each, r²SCAN+rVV10 was off by 0.15 eV on average (131% of their mean size), and too low in each. Most of that error is diamond's, as silicon has almost no barrier. RPBE has no dispersion term, so can put a state that dispersion binds, as it does a large adsorbed molecule, far too high. The methods' agreement is therefore also counted without it."], "members": [{"member": "CH₃(g) + H* → CH₄(g)", "r²SCAN+rVV10": 0.48, "HSE06-D3(BJ)": 0.54, "rev-vdW-DF2": 0.33, "RPBE": 0.45}, {"member": "H(g) + H* → H₂(g)", "r²SCAN+rVV10": 0.29, "HSE06-D3(BJ)": 0.45, "rev-vdW-DF2": 0.17, "RPBE": 0.22}, {"member": "NH₂(g) + H* → NH₃(g)", "r²SCAN+rVV10": 0.37, "HSE06-D3(BJ)": 0.52, "rev-vdW-DF2": 0.19, "RPBE": 0.3}], "agreement": {"margin": 0.03, "all methods but RPBE": {"on_each_member's_sign": {"agree": 3, "disagree": 0}, "on_each_pair's_order": {"agree": 1, "disagree": 0, "too_close_to_tell": 2}}, "all methods": {"on_each_member's_sign": {"agree": 3, "disagree": 0}, "on_each_pair's_order": {"agree": 1, "disagree": 0, "too_close_to_tell": 2}}, "HSE06-D3(BJ) against r²SCAN+rVV10": {"on_each_member's_sign": {"agree": 3, "disagree": 0}, "on_each_pair's_order": {"agree": 2, "disagree": 0, "too_close_to_tell": 1}, "mean_difference": 0.123, "mean_absolute_difference_as_percent_of_the_mean_size": 32.5, "mean_absolute_difference_in_changes_between_members_as_percent_of_their_mean_size": 52.6}, "rev-vdW-DF2 against r²SCAN+rVV10": {"on_each_member's_sign": {"agree": 3, "disagree": 0}, "on_each_pair's_order": {"agree": 2, "disagree": 0, "too_close_to_tell": 1}, "mean_difference": -0.15, "mean_absolute_difference_as_percent_of_the_mean_size": 39.5, "mean_absolute_difference_in_changes_between_members_as_percent_of_their_mean_size": 31.6}, "RPBE against r²SCAN+rVV10": {"on_each_member's_sign": {"agree": 3, "disagree": 0}, "on_each_pair's_order": {"agree": 3, "disagree": 0}, "mean_difference": -0.0567, "mean_absolute_difference_as_percent_of_the_mean_size": 14.9, "mean_absolute_difference_in_changes_between_members_as_percent_of_their_mean_size": 21.1}}}, {"quantity": "the largest rise on the whole way from the reactants to the products, any desorption included, in eV", "methods_and_checks": ["Plane-wave PAW DFT on slabs in the DFT code, with no zero-point terms. A learned potential proposed the structures, r²SCAN+rVV10 converged them, and any other method is a single point on those. This sort of step missed our check against measurements. Against 3 measured activation energies for an H atom to take hydrogen from silicon or diamond, with zero-point terms added and the lowest of our mechanisms for each, r²SCAN+rVV10 was off by 0.15 eV on average (131% of their mean size), and too low in each. Most of that error is diamond's, as silicon has almost no barrier. RPBE has no dispersion term, so can put a state that dispersion binds, as it does a large adsorbed molecule, far too high. The methods' agreement is therefore also counted without it."], "members": [{"member": "CH₃(g) + H* → CH₄(g)", "r²SCAN+rVV10": 0.48, "HSE06-D3(BJ)": 0.54, "rev-vdW-DF2": 0.33, "RPBE": 0.45}, {"member": "H(g) + H* → H₂(g)", "r²SCAN+rVV10": 0.29, "HSE06-D3(BJ)": 0.45, "rev-vdW-DF2": 0.17, "RPBE": 0.28}, {"member": "NH₂(g) + H* → NH₃(g)", "r²SCAN+rVV10": 0.46, "HSE06-D3(BJ)": 0.52, "rev-vdW-DF2": 0.44, "RPBE": 0.3}], "agreement": {"margin": 0.03, "all methods but RPBE": {"on_each_member's_sign": {"agree": 3, "disagree": 0}, "on_each_pair's_order": {"agree": 2, "disagree": 0, "too_close_to_tell": 1}}, "all methods": {"on_each_member's_sign": {"agree": 3, "disagree": 0}, "on_each_pair's_order": {"agree": 1, "disagree": 1, "too_close_to_tell": 1}}, "HSE06-D3(BJ) against r²SCAN+rVV10": {"on_each_member's_sign": {"agree": 3, "disagree": 0}, "on_each_pair's_order": {"agree": 2, "disagree": 0, "too_close_to_tell": 1}, "mean_difference": 0.0933, "mean_absolute_difference_as_percent_of_the_mean_size": 22.8, "mean_absolute_difference_in_changes_between_members_as_percent_of_their_mean_size": 52.6}, "rev-vdW-DF2 against r²SCAN+rVV10": {"on_each_member's_sign": {"agree": 3, "disagree": 0}, "on_each_pair's_order": {"agree": 2, "disagree": 0, "too_close_to_tell": 1}, "mean_difference": -0.0967, "mean_absolute_difference_as_percent_of_the_mean_size": 23.6, "mean_absolute_difference_in_changes_between_members_as_percent_of_their_mean_size": 68.4}, "RPBE against r²SCAN+rVV10": {"on_each_member's_sign": {"agree": 3, "disagree": 0}, "on_each_pair's_order": {"agree": 1, "disagree": 0, "too_close_to_tell": 2}, "mean_difference": -0.0667, "mean_absolute_difference_as_percent_of_the_mean_size": 16.3, "mean_absolute_difference_in_changes_between_members_as_percent_of_their_mean_size": 78.9}}}, {"quantity": "the saddle's energy from the gas, in eV", "methods_and_checks": ["Plane-wave PAW DFT on slabs in the DFT code, with no zero-point terms. A learned potential proposed the structures, r²SCAN+rVV10 converged them, and any other method is a single point on those. This sort of step missed our check against measurements. Against 3 measured activation energies for an H atom to take hydrogen from silicon or diamond, with zero-point terms added and the lowest of our mechanisms for each, r²SCAN+rVV10 was off by 0.15 eV on average (131% of their mean size), and too low in each. Most of that error is diamond's, as silicon has almost no barrier. RPBE has no dispersion term, so can put a state that dispersion binds, as it does a large adsorbed molecule, far too high. The methods' agreement is therefore also counted without it."], "members": [{"member": "CH₃(g) + H* → CH₄(g)", "r²SCAN+rVV10": 0.26, "HSE06-D3(BJ)": 0.29, "rev-vdW-DF2": 0.11, "RPBE": 0.45}, {"member": "H(g) + H* → H₂(g)", "r²SCAN+rVV10": 0.2, "HSE06-D3(BJ)": 0.42, "rev-vdW-DF2": 0.06, "RPBE": 0.28}, {"member": "NH₂(g) + H* → NH₃(g)", "r²SCAN+rVV10": -0.09, "HSE06-D3(BJ)": 0.04, "rev-vdW-DF2": -0.25, "RPBE": 0.13}], "agreement": {"margin": 0.03, "all methods but RPBE": {"on_each_member's_sign": {"agree": 2, "disagree": 1}, "on_each_pair's_order": {"agree": 2, "disagree": 1}}, "all methods": {"on_each_member's_sign": {"agree": 2, "disagree": 1}, "on_each_pair's_order": {"agree": 2, "disagree": 1}}, "HSE06-D3(BJ) against r²SCAN+rVV10": {"on_each_member's_sign": {"agree": 2, "disagree": 1}, "on_each_pair's_order": {"agree": 2, "disagree": 1}, "mean_difference": 0.127, "mean_absolute_difference_as_percent_of_the_mean_size": 69.1, "mean_absolute_difference_in_changes_between_members_as_percent_of_their_mean_size": 54.3}, "rev-vdW-DF2 against r²SCAN+rVV10": {"on_each_member's_sign": {"agree": 3, "disagree": 0}, "on_each_pair's_order": {"agree": 3, "disagree": 0}, "mean_difference": -0.15, "mean_absolute_difference_as_percent_of_the_mean_size": 81.8, "mean_absolute_difference_in_changes_between_members_as_percent_of_their_mean_size": 5.7}, "RPBE against r²SCAN+rVV10": {"on_each_member's_sign": {"agree": 2, "disagree": 1}, "on_each_pair's_order": {"agree": 3, "disagree": 0}, "mean_difference": 0.163, "mean_absolute_difference_as_percent_of_the_mean_size": 89.1, "mean_absolute_difference_in_changes_between_members_as_percent_of_their_mean_size": 40.0}}}, {"quantity": "the adsorption energy, in eV", "methods_and_checks": ["Plane-wave PAW DFT on slabs in the DFT code, with no zero-point terms. A learned potential proposed the structures, r²SCAN+rVV10 converged them, and any other method is a single point on those. This sort of step missed our check against measurements. Against 3 measured activation energies for an H atom to take hydrogen from silicon or diamond, with zero-point terms added and the lowest of our mechanisms for each, r²SCAN+rVV10 was off by 0.15 eV on average (131% of their mean size), and too low in each. Most of that error is diamond's, as silicon has almost no barrier. RPBE has no dispersion term, so can put a state that dispersion binds, as it does a large adsorbed molecule, far too high. The methods' agreement is therefore also counted without it."], "members": [{"member": "CH₃(g) + H* → CH₄(g)", "r²SCAN+rVV10": -0.21, "HSE06-D3(BJ)": -0.26, "rev-vdW-DF2": -0.21, "RPBE": 0.0}, {"member": "H(g) + H* → H₂(g)", "r²SCAN+rVV10": -0.09, "HSE06-D3(BJ)": -0.03, "rev-vdW-DF2": -0.11, "RPBE": 0.07}, {"member": "NH₂(g) + H* → NH₃(g)", "r²SCAN+rVV10": -0.46, "HSE06-D3(BJ)": -0.48, "rev-vdW-DF2": -0.44, "RPBE": -0.17}], "agreement": {"margin": 0.03, "all methods but RPBE": {"on_each_member's_sign": {"agree": 2, "disagree": 0, "too_close_to_tell": 1}, "on_each_pair's_order": {"agree": 3, "disagree": 0}}, "all methods": {"on_each_member's_sign": {"agree": 1, "disagree": 1, "too_close_to_tell": 1}, "on_each_pair's_order": {"agree": 3, "disagree": 0}}, "HSE06-D3(BJ) against r²SCAN+rVV10": {"on_each_member's_sign": {"agree": 2, "disagree": 0, "too_close_to_tell": 1}, "on_each_pair's_order": {"agree": 3, "disagree": 0}, "mean_difference": -0.00333, "mean_absolute_difference_as_percent_of_the_mean_size": 17.1, "mean_absolute_difference_in_changes_between_members_as_percent_of_their_mean_size": 29.7}, "rev-vdW-DF2 against r²SCAN+rVV10": {"on_each_member's_sign": {"agree": 3, "disagree": 0}, "on_each_pair's_order": {"agree": 3, "disagree": 0}, "mean_difference": 0.0, "mean_absolute_difference_as_percent_of_the_mean_size": 5.3, "mean_absolute_difference_in_changes_between_members_as_percent_of_their_mean_size": 10.8}, "RPBE against r²SCAN+rVV10": {"on_each_member's_sign": {"agree": 1, "disagree": 1, "too_close_to_tell": 1}, "on_each_pair's_order": {"agree": 3, "disagree": 0}, "mean_difference": 0.22, "mean_absolute_difference_as_percent_of_the_mean_size": 86.8, "mean_absolute_difference_in_changes_between_members_as_percent_of_their_mean_size": 35.1}}}, {"quantity": "the reaction energy, in eV", "methods_and_checks": ["Plane-wave PAW DFT on slabs in the DFT code, with no zero-point terms. A learned potential proposed the structures, r²SCAN+rVV10 converged them, and any other method is a single point on those. This sort of step missed our check against measurements. Against 3 measured activation energies for an H atom to take hydrogen from silicon or diamond, with zero-point terms added and the lowest of our mechanisms for each, r²SCAN+rVV10 was off by 0.15 eV on average (131% of their mean size), and too low in each. Most of that error is diamond's, as silicon has almost no barrier. RPBE has no dispersion term, so can put a state that dispersion binds, as it does a large adsorbed molecule, far too high. The methods' agreement is therefore also counted without it."], "members": [{"member": "CH₃(g) + H* → CH₄(g)", "r²SCAN+rVV10": 0.04, "HSE06-D3(BJ)": 0.1, "rev-vdW-DF2": -0.08, "RPBE": -0.11}, {"member": "H(g) + H* → H₂(g)", "r²SCAN+rVV10": 0.05, "HSE06-D3(BJ)": 0.31, "rev-vdW-DF2": -0.05, "RPBE": -0.03}, {"member": "NH₂(g) + H* → NH₃(g)", "r²SCAN+rVV10": -0.09, "HSE06-D3(BJ)": -0.02, "rev-vdW-DF2": -0.22, "RPBE": -0.21}], "agreement": {"margin": 0.03, "all methods but RPBE": {"on_each_member's_sign": {"agree": 0, "disagree": 2, "too_close_to_tell": 1}, "on_each_pair's_order": {"agree": 2, "disagree": 0, "too_close_to_tell": 1}}, "all methods": {"on_each_member's_sign": {"agree": 0, "disagree": 2, "too_close_to_tell": 1}, "on_each_pair's_order": {"agree": 2, "disagree": 0, "too_close_to_tell": 1}}, "HSE06-D3(BJ) against r²SCAN+rVV10": {"on_each_member's_sign": {"agree": 2, "disagree": 0, "too_close_to_tell": 1}, "on_each_pair's_order": {"agree": 2, "disagree": 0, "too_close_to_tell": 1}, "mean_difference": 0.13, "mean_absolute_difference_as_percent_of_the_mean_size": 216.7, "mean_absolute_difference_in_changes_between_members_as_percent_of_their_mean_size": 142.9}, "rev-vdW-DF2 against r²SCAN+rVV10": {"on_each_member's_sign": {"agree": 1, "disagree": 2}, "on_each_pair's_order": {"agree": 2, "disagree": 0, "too_close_to_tell": 1}, "mean_difference": -0.117, "mean_absolute_difference_as_percent_of_the_mean_size": 194.4, "mean_absolute_difference_in_changes_between_members_as_percent_of_their_mean_size": 21.4}, "RPBE against r²SCAN+rVV10": {"on_each_member's_sign": {"agree": 1, "disagree": 1, "too_close_to_tell": 1}, "on_each_pair's_order": {"agree": 2, "disagree": 0, "too_close_to_tell": 1}, "mean_difference": -0.117, "mean_absolute_difference_as_percent_of_the_mean_size": 194.4, "mean_absolute_difference_in_changes_between_members_as_percent_of_their_mean_size": 50.0}}}]}